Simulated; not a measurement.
{"formula": "(NH4)2NaGaF6", "space_group": "Fm-3m", "property": "Seebeck coefficient against doping and temperature", "of": {"carriers": "electrons"}, "method": {"name": "Boltzmann equation at a constant relaxation time, on r²SCAN's bands with spin–orbit coupling", "program": "The DFT code and BoltzTraP2 26.3.1", "known_error": "In our only tests with gaps over 1 eV in r²SCAN, on three oxides and TiCoSb, whose gaps reach 2.2 eV, it fell short of all 14 measured coefficients, typically by a third."}, "notes": ["BoltzTraP2 interpolated the bands from 32 k-points that symmetry leaves distinct, and misses further points near the edges by about 1 meV.", "Each mass is that of one parabolic band with as many electrons and the same conductivity or Seebeck coefficient.", "While one sign of carrier conducts, the coefficient depends on how the relaxation time changes with energy, and not on its length. The second set of values has scattering in proportion to the density of states, which in doped crystals missed measurements by more, nearly always falling short, and sometimes had the wrong sign.", "The highest power factor is sought among the dopings of 10¹⁷ to 10²¹ per cm³ that give the coefficient the carriers' own sign, and leave the Fermi level within 0.5 eV of the gap.", "Doping only moves the Fermi level in the static crystal's bands, which is crude at 10²¹ per cm³. Phonon drag and polarons are left out, and whether the crystal can be so doped or so heated isn't calculated.", "The remaining notes are on the crystal's structure and ground state.", "The gap in r²SCAN is typically 20 to 30% too narrow, by our tests."], "caution": "Some of these results are doubtful; see the notes after them.", "values": {"net_doping_per_cm3": [1e+18, 1e+19, 1e+20, 1e+21], "seebeck_coefficient_microvolt_per_K": {"300 K": [-416, -224, -74, null], "600 K": [-506, -310, -133, null], "900 K": [-559, -362, -176, null]}, "seebeck_coefficient_with_scattering_by_density_of_states_microvolt_per_K": {"300 K": [-367, -181, -50, null], "600 K": [-458, -264, -97, null], "900 K": [-511, -314, -134, null]}, "conductivity_over_relaxation_time_1e18_per_ohm_m_s": {"300 K": [0.051, 0.51, 4.9, null], "600 K": [0.05, 0.5, 4.9, null], "900 K": [0.049, 0.49, 4.8, null]}, "fermi_level_above_the_conduction_band_bottom_eV": {"300 K": [-0.06, 0.01, 0.14, null], "600 K": [-0.17, -0.05, 0.12, null], "900 K": [-0.31, -0.13, 0.09, null]}, "conductivity_mass_in_electron_masses": {"300 K": [0.55, 0.56, 0.57, null], "600 K": [0.56, 0.57, 0.58, null], "900 K": [0.58, 0.58, 0.59, null]}, "seebeck_mass_in_electron_masses": {"300 K": [0.55, 0.55, 0.55, null], "600 K": [0.55, 0.55, 0.55, null], "900 K": [0.55, 0.55, 0.56, null]}, "highest_power_factor_over_relaxation_time_1e10_W_per_m_K2_s": {"300 K": 3.1, "600 K": 8.6, "900 K": 16}, "doping_at_that_power_factor_per_cm3": {"300 K": 4e+19, "600 K": 1e+20, "900 K": 2e+20}, "seebeck_coefficient_at_that_power_factor_microvolt_per_K": {"300 K": -129, "600 K": -130, "900 K": -133}, "gap_of_these_bands_eV": 6.96}, "structure": {"cell": {"a": 8.467}, "sites": [["Na", "4a", 0, 0, 0], ["Ga", "4b", 0.5, 0.5, 0.5], ["N", "8c", 0.25, 0.25, 0.25], ["H", "32f", 0.3195, 0.3195, 0.3195], ["F", "24e", 0.2762, 0, 0]], "relaxed_in": "r²SCAN", "starting_structure": "a calculated one from the Materials Project"}, "ground_state": {"method": "r²SCAN", "program": "dft", "energy_above_hull_meV_per_atom": 0, "magnetic_order": "none"}, "notes_on_the_results": {"notes": ["The bands have a gap of 6.96 eV, against a gap of 6.97 eV without spin–orbit coupling.", "Within 0.3 eV of their bottom, the conduction bands have minima at Γ (one valley).", "A null Seebeck coefficient at one doping is where the Fermi level would lie over 0.5 eV beyond the gap, which wasn't calculated."]}, "run_times": {"this_property": ["r²SCAN+SOC single point with band energies, 2 runs (18 atoms, 4×4×4 k-mesh): 7 s (bands at 20 k-points) and 10 s (bands at 38 k-points) on 16 vCPUs (AMD EPYC).", "r²SCAN+SOC single point with band energies (18 atoms, 4×4×4 k-mesh, bands at 2 k-points): 9 s on 4 vCPUs (AMD EPYC).", "BoltzTraP2, band interpolation and Boltzmann transport (18 atoms, 15 bands, 32 irreducible k-points): 8 s on 4 vCPUs (Intel Xeon).", "BoltzTraP2, band interpolation and search for valleys (18 atoms, 15 bands, 32 irreducible k-points): 3 s on 4 vCPUs (Intel Xeon).", "Together these used 5.9 vCPU-minutes."]}}